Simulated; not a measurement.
{"formula": "K4YU3S8", "space_group": "R-3m", "property": "Bader charges", "method": {"name": "r²SCAN+rVV10, with Bader's analysis of the density", "program": "our DFT code", "known_error": "In our tests on over 100 crystals, our DFT code's and VASP's mean charges of an element differed by 0.01 e in the median, and by about 0.3 e at most, in perchlorates, where our DFT code's match a calculation with all the electrons."}, "notes": ["A Bader charge is not an oxidation state: in a salt it's usually smaller, and in an alloy it also counts how the atoms share the space.", "Our own script averages the atoms' charges, and gives any maximum of the density on a bond between two like atoms of a non-metal or metalloid to those atoms.", "Electrons between the atoms, as in an electride, count as an atom's unless the density has a maximum there.", "The values leave out spin–orbit coupling.", "The remaining notes are on the crystal's structure and ground state.", "A partly filled 5f shell has several states in r²SCAN, and a calculation can end in one that is up to 0.1 eV per atom above the lowest, with another gap and another ranking of the magnetic orders.", "The ground state's moments on uranium are the spins alone, without the orbital moments that spin–orbit coupling brings. The real moments on uranium, and their order, may be quite different, or they may vanish.", "r²SCAN puts the filled 5f levels of uranium too high and the empty ones too low, which can close a gap, and then makes its magnetic order unreliable.", "r²SCAN+rVV10 can give a metal moments that are too large, or that the real one lacks, and can choose the wrong order."], "caution": "The crystal's structure or ground state is in some doubt; see the notes after the results.", "values": {"mean_charges_e": {"K": 0.8, "Y": 2.01, "U": 1.92, "S": -1.37}, "mean_basin_volumes_Å3": {"K": 20.8, "Y": 14.9, "U": 21.6, "S": 32.6}}, "structure": {"cell": {"a": 8.192, "c": 21.865}, "sites": [["K", "3a", 0, 0, 0], ["K", "9e", 0.5, 0, 0], ["Y", "3b", 0, 0, 0.5], ["U", "9d", 0.5, 0, 0.5], ["S", "6c", 0, 0, 0.2361], ["S", "18h", 0.1643, 0.8357, 0.5694]], "relaxed_in": "r²SCAN+rVV10", "starting_structure": "a calculated one from the Alexandria database"}, "ground_state": {"method": "r²SCAN+rVV10", "program": "our DFT code", "energy_above_hull_meV_per_atom": 2, "magnetic_order": "ferromagnetic", "kind_of_order_is_decided_in_this_method": false}, "notes_on_the_results": {"notes": ["The remaining notes are on the crystal's structure and ground state.", "The magnetic order is undecided, since the lowest states are too close to rank with confidence.", "The ground state's bands, in r²SCAN+rVV10, touch or overlap only slightly, and that functional can close a real gap.", "Spin–orbit coupling takes the ground state's density of states at the Fermi level from 0.08 to 0.13 per eV per atom."]}, "run_times": {"this_property": ["Our DFT code, r²SCAN+rVV10 single point with Bader charges (16 atoms, 8×8×8 k-mesh, spin-polarised): 3.8 min on 16 vCPUs (Intel Xeon)."]}}